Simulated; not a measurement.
{"series": "Al in the voids of amorphous mononitrides", "what_changes": "the metal", "about": "These values are gathered from the members' own records, and the series may have further members that aren't given here. A pair of members is compared in the methods that have both. The methods disagree on it if two put it in opposite orders, each by more than any stated margin, and it's otherwise too close to tell if one is within that margin. Signs are counted likewise. A percentage is null where the mean size is within the margin. Agreement between methods doesn't show that they're right.", "quantities": [{"quantity": "the mean solution energy of an extra atom that was put into a void, against its element, in eV", "methods_and_checks": ["Plane-wave PAW DFT, on paths that a learned potential proposed, in cells of 100 to 120 atoms that learned potentials quenched. The other methods are single points on them, and PBEsol's and RPBE's are scaled to their own volumes. This missed its check. It rests on three loose measurements of Cu's activation energy, with a mark of 25% on average. The last probably includes the energy of solution, and our mean top over the element is 58% under it. We found no value that we could use for amorphous Ta–N, Ta–Si–N, Ti–Si–N, W–N or a carbide. In 32 scored cases in metallic glasses the same barrier was on average 53% off, and too low in all. So these single hops' barriers and rates shouldn't be taken for those of long-range diffusion. No solution energy was checked. Sites differ, so in nitrides and carbides a case's mean solution energy has a standard error of about 0.24 eV (34% of its typical size), and its mean barrier one of 0.23 eV (18%). In other hosts those are 0.16 eV (26%) and 0.18 eV (16%)."]}, {"quantity": "the mean barrier of the lowest single hop that was found from where it came to rest, in eV", "methods_and_checks": ["Plane-wave PAW DFT, on paths that a learned potential proposed, in cells of 100 to 120 atoms that learned potentials quenched. The other methods are single points on them, and PBEsol's and RPBE's are scaled to their own volumes. This missed its check. It rests on three loose measurements of Cu's activation energy, with a mark of 25% on average. The last probably includes the energy of solution, and our mean top over the element is 58% under it. We found no value that we could use for amorphous Ta–N, Ta–Si–N, Ti–Si–N, W–N or a carbide. In 32 scored cases in metallic glasses the same barrier was on average 53% off, and too low in all. So these single hops' barriers and rates shouldn't be taken for those of long-range diffusion. No solution energy was checked. Sites differ, so in nitrides and carbides a case's mean solution energy has a standard error of about 0.24 eV (34% of its typical size), and its mean barrier one of 0.23 eV (18%). In other hosts those are 0.16 eV (26%) and 0.18 eV (16%)."], "members": [{"member": "amorphous TiN", "note": "Its record has doubts on 2 of 4 places.", "r²SCAN": 1.62, "PBEsol": 1.54, "RPBE": 1.45}, {"member": "amorphous VN"}, {"member": "amorphous NbN", "note": "In 1 of 6 places it took a host atom's site. Its record has doubts on 2 of 6 places.", "r²SCAN": 1.64, "PBEsol": 1.61, "RPBE": 1.47}, {"member": "amorphous MoN", "note": "In 2 of 6 places it took a host atom's site. Its record has doubts on 1 of 6 places.", "r²SCAN": 1.59, "PBEsol": 1.67, "RPBE": 1.54}, {"member": "amorphous TaN", "note": "Its record has doubts on 3 of 6 places.", "r²SCAN": 1.31, "PBEsol": 1.25, "RPBE": 1.16}, {"member": "amorphous WN", "note": "In 1 of 6 places it took a host atom's site. Its record has doubts on 2 of 6 places.", "r²SCAN": 1.46, "PBEsol": 1.46, "RPBE": 1.28}]}, {"quantity": "the mean energy at that hop's top, against the guest's element, in eV", "methods_and_checks": ["Plane-wave PAW DFT, on paths that a learned potential proposed, in cells of 100 to 120 atoms that learned potentials quenched. The other methods are single points on them, and PBEsol's and RPBE's are scaled to their own volumes. This missed its check. It rests on three loose measurements of Cu's activation energy, with a mark of 25% on average. The last probably includes the energy of solution, and our mean top over the element is 58% under it. We found no value that we could use for amorphous Ta–N, Ta–Si–N, Ti–Si–N, W–N or a carbide. In 32 scored cases in metallic glasses the same barrier was on average 53% off, and too low in all. So these single hops' barriers and rates shouldn't be taken for those of long-range diffusion. No solution energy was checked. Sites differ, so in nitrides and carbides a case's mean solution energy has a standard error of about 0.24 eV (34% of its typical size), and its mean barrier one of 0.23 eV (18%). In other hosts those are 0.16 eV (26%) and 0.18 eV (16%)."], "members": [{"member": "amorphous TiN", "note": "Its record has doubts on 2 of 4 places.", "r²SCAN": 2.13, "PBEsol": 1.8, "RPBE": 2.1}, {"member": "amorphous VN"}, {"member": "amorphous NbN", "note": "In 1 of 6 places it took a host atom's site. Its record has doubts on 2 of 6 places.", "r²SCAN": 1.59, "PBEsol": 1.33, "RPBE": 1.62}, {"member": "amorphous MoN"}, {"member": "amorphous TaN", "note": "Its record has doubts on 3 of 6 places.", "r²SCAN": 1.89, "PBEsol": 1.56, "RPBE": 1.91}, {"member": "amorphous WN", "note": "In 1 of 6 places it took a host atom's site. Its record has doubts on 2 of 6 places.", "r²SCAN": 0.67, "PBEsol": 0.52, "RPBE": 0.88}]}]}